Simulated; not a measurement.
{"formula": "NbRuPd2", "space_group": "P4/mmm", "property": "electric field gradients and quadrupole couplings", "method": {"name": "r²SCAN", "program": "our DFT code", "known_error": "In our tests on 74 crystals, 83 quadrupole couplings of various elements lay typically 10% from the measured ones, and within 25% four times in five, though small ones can be far off."}, "notes": ["The gradients are for atoms at rest. Vzz is the tensor's principal value of largest size. A coupling is the size of eQVzz/h, for the isotope's tabulated quadrupole moment Q (Stone, IAEA, INDC(NDS)-0833, 2021).", "The gradient at Pd is what is left of large parts that cancel. In our repeats of gradients over 0.3 × 10²¹ V/m² that passed our other checks, our DFT code's and VASP's sizes differed by over a quarter at 3 of 36 sites of Pd and 12 of 55 of Pt."], "caution": "Some of these results are doubtful; see the notes after them.", "structure": {"cell": {"a": 3.832, "c": 4.069}, "sites": [["Nb", "1a", 0, 0, 0], ["Ru", "1c", 0.5, 0.5, 0], ["Pd", "2e", 0, 0.5, 0.5]], "relaxed_in": "r²SCAN", "starting_structure": "a calculated one from the Alexandria database"}, "values": {"sites": {"Nb": {"Vzz_1e21_V_per_m2": 0.97, "asymmetry": 0.0, "Vzz_axis": "along c", "isotope": "93Nb", "quadrupole_coupling_size_MHz": 7.47, "highest_NQR_line_MHz": 1.25}, "Ru": {"Vzz_1e21_V_per_m2": -5.02, "asymmetry": 0.0, "isotope": "101Ru", "quadrupole_coupling_size_MHz": 55.9, "highest_NQR_line_MHz": 16.8}, "Pd": {"Vzz_1e21_V_per_m2": -4.11, "asymmetry": 0.19, "isotope": "105Pd", "quadrupole_coupling_size_MHz": 65.6, "highest_NQR_line_MHz": 19.5}}}, "ground_state": {"method": "r²SCAN", "program": "our DFT code", "energy_above_hull_meV_per_atom": 63, "magnetic_order": "none"}, "notes_on_the_results": {"notes": ["By Löwdin's projections, Nb's d orbitals hold 4.09 electrons, and dxy + dx²−y² − (dxz + dyz)/2 − dz² is +0.09, with z along the axis of Vzz. These counts move charge from anions to cations, so they compare only between sites with like neighbours, and to about 0.03 electron. A positive imbalance makes Vzz more positive, but uneven p orbitals, which aren't counted, often outweigh it.", "At Ru and Pd, a coarser mesh of k-points may change the gradient by up to a quarter, or by 0.04 × 10²¹ V/m² where it is small."]}, "run_times": {"this_property": ["Our DFT code, r²SCAN single point with electric field gradients (4 atoms, 16,758 k-points): 15 s on 16 vCPUs (AMD EPYC).", "Our DFT code, r²SCAN single point with electric field gradients (4 atoms, 6,300 k-points): 23 s on 4 vCPUs (AMD EPYC).", "Our DFT code, r²SCAN single point (4 atoms, 3,528 k-points): 22 s on 4 vCPUs (AMD EPYC).", "Together these used 7.0 vCPU-minutes."]}}